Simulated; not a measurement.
{"property": "local vibrational modes of a defect", "host": "zinc-blende ZnTe", "formula": "ZnTe", "defect": "Cl on a site of Te paired with N on a site of Te", "symbol": "Cl_Te–N_Te", "charge": "0", "space_group_of_the_host": "F-43m", "series": ["Local modes of N on a site of Te paired with another defect, in zinc-blende ZnTe", "Local modes of Cl_Te–N_Te in zinc-blende ZnTe, by charge", "Local modes of Cl_Te–N_Te(0) across hosts"], "method": "Every value is calculated by DFT, and not measured, in the plane-wave PAW program VASP 6.6.1, and is in the meta-GGA r²SCAN unless it's under another method's name. The cell has 64 sites, on the lattice of r²SCAN in our DFT code, with a shifted 2×2×2 k-mesh, a cutoff of 500 eV and the PAW files Cl_GW, N_GW_new, Te_GW and Zn_GW. Each run began with a rough one in PBEsol. The form and spin that it starts from were the lowest at this charge in HSE06, in a search of many sites, shapes and spins in our DFT code, on an earlier build, in which this charge is stable for some Fermi levels. That leaves out states whose carrier spreads into the host's bands. Such a search misses a lower form in about 4% of cases. r²SCAN relaxed that start, and moved each light atom (N#2 and Cl#1) by ±0.02 Å along three axes. The other force constants began as the perfect supercell's in r²SCAN, with guessed springs for new bonds. Those that a local mode needs were then calculated, by further moves along it, until at least 95% of it lay along calculated moves. That analysis is by our own code. To compare methods, r²SCAN, the screened hybrid HSE06 and the GGAs PBEsol and RPBE were each set to relax the defect in a cell of 64 sites with one k-point, and to move it there along the highest of those modes, up to three (only the highest of a degenerate set), allowing for a small change in their shape. All keep that one lattice. Each method's own would change its values. There is no dispersion term, spin–orbit coupling, temperature or zero-point expansion of the lattice.", "lab_check": "For modes of heavier atoms, r²SCAN passed a check against 45 measured lines in semiconductors, with none in an oxide. It found no mode for one. Its harmonic values of the rest were 2.0% off on average and 9% at worst, and its changes between defects in one host were 8% off, with the right sign in 269 of the 270 that were over 3%. HSE06 was about 2% off, and PBEsol and RPBE 3 to 4% too low. Over both H and heavier atoms, 45 isotope shifts were 4.6% off. Most of the measured lines were read in abstracts, reviews and tables, and no mode in a gap of the host's bands was among them.", "known_error": "No larger cell was tried in this host. In silicon, a cell of this size with this k-mesh mostly gave wavenumbers up to 3% lower than one of 216 sites, and another structure for H beside Pt or Ag. Harder PAW files at 950 eV changed 115 defects' modes by 0.5% on average and 7% at most. Moving every atom changed three defects' by at most 0.2%. A mode near a band's edge can count as local in one cell and not in another, and one can be missed if it's weakly localised, above all in a gap, or if it lies mostly on a displaced neighbour. Under 1,000 cm⁻¹ HSE06's values, which come from its forces, are now and then rough. ", "definitions": "A local mode here lies outside the perfect crystal's phonon bands (over 1% above their top, or in a gap and 2.5% clear of them), and has at least 30% of its kinetic energy on the light atoms and their neighbours. The defect's other atoms may have modes of their own, which are given apart, and only where they were calculated and lie over 2% above the bands. The point group is that of the atoms within about 3 Å of the defect, to 0.05 Å. Modes that it makes degenerate are given as one, at their mean, since the cell's shape and its k-points can split them, and can lower the point group too. Wavenumbers are harmonic unless they're called anharmonic, and are for each element's commonest isotope. Whether a mode shows in infrared absorption or Raman scattering isn't calculated. A light atom's force constants and own wavenumbers are with every other atom held, along its three principal axes, and aren't lines of a spectrum. Its quartiles are those of the wavenumbers among which its kinetic energy along that axis is shared once all atoms move. Inside the host's bands these are rough, since they rest mostly on the perfect crystal's force constants, and are no sharp lines. A small v is a vacancy.", "notes": ["It may have further local modes, whose calculation didn't settle.", "A light atom's bond is 1.2% off that of the search, whose cell had 216 sites, so this cell may be too small for it."], "structure_in_r²SCAN": {"shape": "One Cl lies 0.35 Å from a 4-fold site of Te, with 3 Zn at 2.55 to 2.61 Å. One N lies on a 4-fold site of Te, with 4 Zn at 1.94 to 2.01 Å. Those two atoms are 4.77 Å apart.", "point_group": "Cs", "atoms_Å": {"Cl#1": "0.000 0.000 0.000", "N#2": "0.207 3.367 -3.367", "Zn#3": "1.601 2.416 -2.415", "Zn#4": "-0.934 4.478 -2.167", "Zn#5": "-0.934 2.167 -4.477", "Zn#6": "1.327 4.545 -4.545", "Zn#7": "1.657 -1.375 1.375", "Zn#8": "-1.400 -1.341 -1.740", "Zn#9": "-1.400 1.742 1.342"}, "largest_force_left_eV/Å": 0.01}, "electrons_in_r²SCAN": {"net_spin_μB": 0, "least_gap_within_one_spin_at_the_k_point_eV": 2.04, "energies_of_other_net_spins_above_it_unrelaxed_with_64_sites_and_one_k_point_eV": {"2 μB": 2.09}}, "top_of_the_host's_phonon_bands_in_r²SCAN": "204 cm⁻¹, from the force constants of a perfect cell of 216 sites. Those lack the long-range field of the longest longitudinal optical waves, which may lie higher, or in a gap. Without that field a gap among the optical bands can also close, and a mode in it then isn't listed.", "local_modes": [{"r²SCAN_wavenumber_cm⁻¹": 563, "degeneracy": 1, "lies": "176% above the host's phonon bands", "motion": "It mainly stretches Zn#3–N#2.", "shares_of_its_kinetic_energy": {"N#2": 0.91, "Zn#3": 0.07}, "moves_for_a_longest_of_1": {"N#2": "-0.89 0.32 -0.32", "Zn#3": "0.10 -0.06 0.06"}, "changes_of_bonds_with_those_moves": {"N#2–Zn#3": 1.09, "N#2–Zn#4": -0.54, "N#2–Zn#5": -0.54, "N#2–Zn#6": 0.13}, "direction_of_N#2's_move": "27° from a ⟨100⟩ direction", "isotopes_in_r²SCAN": [{"change": "¹⁵N in place of ¹⁴N at N#2", "wavenumber_cm⁻¹": 545, "shift_cm⁻¹": -17.2}], "by_method_with_64_sites_and_one_k_point_cm⁻¹": {"r²SCAN": 560, "HSE06": 569, "PBEsol": 544, "RPBE": 540}, "methods'_range_as_%_of_their_mean": 5.2}, {"r²SCAN_wavenumber_cm⁻¹": 509, "degeneracy": 1, "lies": "150% above the host's phonon bands", "shares_of_its_kinetic_energy": {"N#2": 0.92, "Zn#4": 0.04, "Zn#5": 0.04}, "moves_for_a_longest_of_1": {"N#2": "0.00 -0.70 -0.71", "Zn#4": "-0.05 0.06 0.06", "Zn#5": "0.04 0.06 0.06"}, "changes_of_bonds_with_those_moves": {"N#2–Zn#4": 0.91, "N#2–Zn#5": -0.91}, "direction_of_N#2's_move": "0° from a ⟨110⟩ direction", "isotopes_in_r²SCAN": [{"change": "¹⁵N in place of ¹⁴N at N#2", "wavenumber_cm⁻¹": 493, "shift_cm⁻¹": -15.9}], "by_method_with_64_sites_and_one_k_point_cm⁻¹": {"r²SCAN": 513, "HSE06": 519, "PBEsol": 497, "RPBE": 499}, "methods'_range_as_%_of_their_mean": 4.5}, {"r²SCAN_wavenumber_cm⁻¹": 481, "degeneracy": 1, "lies": "137% above the host's phonon bands", "motion": "It mainly stretches Zn#6–N#2.", "shares_of_its_kinetic_energy": {"N#2": 0.92, "Zn#6": 0.06}, "moves_for_a_longest_of_1": {"N#2": "-0.46 -0.63 0.62", "Zn#3": "-0.02 0.03 -0.03", "Zn#6": "0.06 0.07 -0.07"}, "changes_of_bonds_with_those_moves": {"N#2–Zn#3": -0.33, "N#2–Zn#4": -0.32, "N#2–Zn#5": -0.33, "N#2–Zn#6": 1.11}, "direction_of_N#2's_move": "8° from a ⟨111⟩ direction", "isotopes_in_r²SCAN": [{"change": "¹⁵N in place of ¹⁴N at N#2", "wavenumber_cm⁻¹": 466, "shift_cm⁻¹": -14.9}], "by_method_with_64_sites_and_one_k_point_cm⁻¹": {"r²SCAN": 484, "HSE06": 491, "PBEsol": 468, "RPBE": 467}, "methods'_range_as_%_of_their_mean": 4.9}, {"r²SCAN_wavenumber_cm⁻¹": 238, "degeneracy": 1, "lies": "17% above the host's phonon bands", "motion": "It's mostly a motion of other atoms, with under a tenth of its kinetic energy on N#2 and Cl#1.", "shares_of_its_kinetic_energy": {"Zn#3": 0.29, "Zn#5": 0.23, "Zn#4": 0.23, "Zn#6": 0.19}, "moves_for_a_longest_of_1": {"N#2": "0.22 -0.14 0.14", "Zn#3": "0.74 -0.47 0.47", "Zn#4": "-0.51 0.54 0.50", "Zn#5": "-0.51 -0.50 -0.54", "Zn#6": "0.34 0.52 -0.52"}, "changes_of_bonds_with_those_moves": {"N#2–Zn#3": 0.71, "N#2–Zn#4": 1.01, "N#2–Zn#5": 1.01, "N#2–Zn#6": 0.85}}, {"r²SCAN_wavenumber_cm⁻¹": 147, "degeneracy": 1, "lies": "in the gap between the host's phonon bands, from 142 to 164 cm⁻¹", "motion": "It's mostly a motion of other atoms, with under a tenth of its kinetic energy on N#2 and Cl#1.", "shares_of_its_kinetic_energy": {"Zn#8": 0.12, "Zn#9": 0.12, "Zn#7": 0.11, "Cl#1": 0.04}, "moves_for_a_longest_of_1": {"Cl#1": "0.10 0.56 -0.57", "N#2": "-0.09 0.08 -0.06", "Zn#3": "-0.02 0.15 -0.17", "Zn#4": "-0.08 -0.07 0.12", "Zn#5": "-0.05 -0.10 0.09", "Zn#6": "0.25 -0.02 0.02", "Zn#7": "0.52 -0.55 0.54", "Zn#8": "-0.58 -0.56 -0.59", "Zn#9": "-0.57 0.58 0.55"}, "changes_of_bonds_with_those_moves": {"Cl#1–Zn#7": 1.47, "Cl#1–Zn#8": 0.95, "Cl#1–Zn#9": 0.96}, "isotopes_in_r²SCAN": [{"change": "³⁷Cl in place of ³⁵Cl at Cl#1", "wavenumber_cm⁻¹": 147, "shift_cm⁻¹": -0.2}]}], "light_atoms_in_r²SCAN": [{"atom": "N#2", "neighbours_Å": {"Zn#3": 1.938, "Zn#4": 1.993, "Zn#5": 1.993, "Zn#6": 2.007}, "principal_axes": [{"axis": "-0.90 0.31 -0.31", "force_constant_eV/Å²": 14.9, "own_wavenumber_cm⁻¹": 538, "quartiles_cm⁻¹": [560, 560, 560]}, {"axis": "0.00 0.70 0.71", "force_constant_eV/Å²": 12.4, "own_wavenumber_cm⁻¹": 490, "quartiles_cm⁻¹": [510, 510, 510]}, {"axis": "0.43 0.64 -0.63", "force_constant_eV/Å²": 11.0, "own_wavenumber_cm⁻¹": 462, "quartiles_cm⁻¹": [480, 480, 480]}]}, {"atom": "Cl#1", "neighbours_Å": {"Zn#7": 2.554, "Zn#8": 2.605, "Zn#9": 2.607}, "principal_axes": [{"axis": "-0.82 0.49 -0.29", "force_constant_eV/Å²": 2.32, "own_wavenumber_cm⁻¹": 134, "quartiles_cm⁻¹": [130, 130, 140]}, {"axis": "0.05 0.57 0.82", "force_constant_eV/Å²": 2.04, "own_wavenumber_cm⁻¹": 126, "quartiles_cm⁻¹": [120, 120, 120]}, {"axis": "0.57 0.66 -0.49", "force_constant_eV/Å²": 1.65, "own_wavenumber_cm⁻¹": 113, "quartiles_cm⁻¹": [100, 110, 120]}]}], "bonds_by_method_with_64_sites_and_one_k_point_Å": {"mean from N#2 to Zn#3, Zn#4, Zn#5 and Zn#6": {"r²SCAN": 1.983, "HSE06": 1.983, "PBEsol": 1.981, "RPBE": 1.997}, "mean from Cl#1 to Zn#7, Zn#8 and Zn#9": {"r²SCAN": 2.588, "HSE06": 2.588, "PBEsol": 2.581, "RPBE": 2.601}}, "host_crystal": {"primitive_cell_Å": ["3.0570 -3.0570 0.0000", "-3.0570 0.0000 -3.0570", "3.0570 3.0570 0.0000"], "supercell_matrices": {"64 sites": [[-2, -4, -2], [-2, 0, 2], [-2, 0, -2]]}}, "run_times": ["r²SCAN relaxation, force constants and local modes, in VASP, in the small cell, on a 2×2×2 k-mesh (64 atoms): 32,412 s on 32 vCPUs (AMD EPYC).", "r²SCAN relaxation and displacements, in VASP, in the small cell (64 atoms): 1,403 s on 16 vCPUs (AMD EPYC).", "HSE06 relaxation and displacements, in VASP, in the small cell (64 atoms): 3,915 s on 32 vCPUs (AMD EPYC).", "PBEsol relaxation and displacements, in VASP, in the small cell (64 atoms): 1,298 s on 16 vCPUs (AMD EPYC).", "RPBE relaxation and displacements, in VASP, in the small cell (64 atoms): 634 s on 16 vCPUs (AMD EPYC).", "r²SCAN single point at another spin, in VASP, in the small cell (64 atoms): 386 s on 32 vCPUs (AMD EPYC)."]}